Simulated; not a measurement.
{"formula": "Sc5NiPd2", "space_group": "Pbam", "property": "plasma frequency and Fermi velocity", "method": {"name": "r²SCAN", "program": "The DFT code and BoltzTraP2 26.3.1", "known_error": "In our tests on 28 metals, its plasma frequencies missed the measured ones by 13% in the median and were mostly too high, most of all in the magnets Fe and FeSn, at 1.7 and 2.6 times the measured."}, "notes": ["BoltzTraP2 interpolated the bands from 825 irreducible k-points. The sums over the Fermi surface are at 300 K, without spin–orbit coupling. The plasma frequency is Drude's, unscreened. All electrons are taken to have one mean free path λ, which isn't calculated. Correlations that make electrons heavier are left out."], "structure": {"cell": {"a": 6.196, "b": 10.843, "c": 4.55}, "sites": [["Sc", "2a", 0, 0, 0], ["Sc", "4g", 0.1499, 0.2882, 0], ["Sc", "4h", 0.1731, 0.5979, 0.5], ["Ni", "2c", 0, 0.5, 0], ["Pd", "4h", 0.0991, 0.8559, 0.5]], "relaxed_in": "r²SCAN", "starting_structure": "a calculated one from the Alexandria database"}, "values": {"plasma_frequency_eV": 2.38, "rms_fermi_velocity_1e5_m_per_s": 2.2, "resistivity_times_mean_free_path_1e-16_ohm_m2": 21.0, "lowest_plasma_frequency_eV": 1.86, "highest_plasma_frequency_eV": 2.83, "resistivity_times_mean_free_path_along_best_axis_1e-16_ohm_m2": 16.9, "resistivity_times_mean_free_path_along_worst_axis_1e-16_ohm_m2": 31.3}, "ground_state": {"method": "r²SCAN", "program": "dft", "energy_above_hull_meV_per_atom": 50, "magnetic_order": "none"}, "notes_on_the_results": {"notes": ["The plasma frequency is 2.83 eV along c, 2.36 along b and 1.86 along a, with a root mean square of 2.38. On their own k-mesh, these sums have 0.86 states per eV and atom at the Fermi level.", "The resistivity times λ is 16.9 × 10⁻¹⁶ Ω m² along c, 19.4 along b and 31.3 along a, with a harmonic mean of 21.0."]}, "run_times": {"this_property": ["r²SCAN single point with band energies, 7 runs (16 atoms, 150 k-points): from 11 s (bands at 135 k-points) to 35 s (bands at 320 k-points) on 16 vCPUs, summing to 2.4 min.", "BoltzTraP2, band interpolation and Boltzmann transport, 4 runs (16 atoms, 10 bands): from 5 s (56 irreducible k-points) to 9 s (825 irreducible k-points) on 4 vCPUs (AMD EPYC), summing to 25 s.", "Together these used 41 vCPU-minutes."]}}